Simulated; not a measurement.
{"formula": "Na2ZnU2(C2O4)6·4H2O", "space_group": "P-1", "property": "refractive index and optical absorption", "method": {"name": "r²SCAN+U by independent particles, moved to HSE06's gap, without excitons, local fields, phonons or spin–orbit coupling", "program": "dft", "known_error": "We have no test on magnets, and in our tests on 54 other crystals with direct gaps over 1.2 eV, it missed the refractive index measured below the gap by 3% on average."}, "notes": ["In a magnet one shift for all transitions is crude, and those within an ion's own shell, which colour many such crystals, are missing. With uranium, spin–orbit coupling could lower the edge by anything from almost nothing to about 1.2 eV, and no value from this spectrum is corrected for that. If p, d or f levels of uranium form a band edge, spin–orbit coupling mixes them, which can brighten a weak or forbidden transition, though not one that parity forbids, and can shrink the spread between polarisations. r²SCAN+U misplaces the f levels of uranium, so the transitions from or to them are unreliable.", "Spin–orbit coupling, which is left out, splits a partly filled f shell, and may change the gap and this spectrum markedly.", "The onsets share the error of HSE06's gap. We have no test on such magnets, and in our tests on four magnetic dioxides of actinides HSE06 missed the measured gap by 0.3 eV on average.", "Coordinates of k are in the reciprocal axes of the conventional cell.", "The remaining notes are on the crystal's structure and ground state.", "The ground state's moments on uranium are the spins alone, without the orbital moments that spin–orbit coupling brings. The real moments on uranium, and their order, may be quite different, or they may vanish.", "In our tests on UO₂, CeO₂ and CeF₃, the gap in r²SCAN+U was about 1 to 3 eV too narrow (against the measured gaps in Chen and Kaltsoyannis, J. Phys. Chem. C 126, 11426, 2022; Lukens et al., Chemical Science, 2023; and Itoh et al., Journal of Luminescence, 2009).", "With spin–orbit coupling a gap in r²SCAN+U is usually too narrow, so it needn't be nearer the real one than the gap without.", "r²SCAN+U can choose the wrong magnetic order, or give one to a crystal that really has none."], "caution": "Some of these results are doubtful; see the notes after them.", "structure": {"cell": {"a": 6.456, "b": 7.834, "c": 12.825, "alpha": 76.09, "beta": 85.01, "gamma": 68.29}, "sites": [["Na", "2i", 0.2531, 0.8319, 0.2889], ["Zn", "1a", 0, 0, 0], ["U", "2i", 0.2635, 0.3349, 0.3026], ["H", "2i", 0.1547, 0.1967, 0.8302], ["H", "2i", 0.2514, 0.9865, 0.8184], ["H", "2i", 0.3174, 0.054, 0.0986], ["H", "2i", 0.4178, 0.8497, 0.076], ["C", "2i", 0.0251, 0.5907, 0.4786], ["C", "2i", 0.1889, 0.7567, 0.727], ["C", "2i", 0.195, 0.5917, 0.0588], ["C", "2i", 0.2835, 0.5499, 0.7202], ["C", "2i", 0.3065, 0.3887, 0.0416], ["C", "2i", 0.4729, 0.9307, 0.4752], ["O", "2i", 0.0188, 0.1651, 0.2717], ["O", "2i", 0.0428, 0.2857, 0.4679], ["O", "2i", 0.1327, 0.5993, 0.3921], ["O", "2i", 0.1329, 0.7267, 0.9799], ["O", "2i", 0.1467, 0.4703, 0.7237], ["O", "2i", 0.1747, 0.6023, 0.1563], ["O", "2i", 0.2039, 0.0669, 0.8705], ["O", "2i", 0.2836, 0.941, 0.1009], ["O", "2i", 0.3261, 0.2627, 0.1292], ["O", "2i", 0.3284, 0.8319, 0.7316], ["O", "2i", 0.3666, 0.3602, 0.952], ["O", "2i", 0.388, 0.9958, 0.3824], ["O", "2i", 0.485, 0.233, 0.4705], ["O", "2i", 0.4912, 0.4777, 0.712]], "relaxed_in": "r²SCAN+U (U = 1 eV on uranium)", "starting_structure": "a measured one from the Crystallography Open Database"}, "values": {"refractive_index_at_long_wavelengths": 1.67, "electronic_permittivity": 2.78, "refractive_index_at_589_nm": 1.69, "refractive_index_at_589_nm_by_polarisation": {"at 21° from b": 1.66, "at 40° from a": 1.68, "at 26° from c": 1.74}, "birefringence_at_long_wavelengths": 0.074, "birefringence_at_589_nm": 0.084, "abbe_number": 36, "onset_of_direct_absorption_at_1_per_μm_eV": 4.06, "onset_above_band_gap_eV": 0.73, "onset_of_direct_absorption_at_10_per_μm_eV": 5.5, "direct_absorption_at_589_nm_per_μm": 0, "efficiency_of_an_ideal_solar_cell_0.5_μm_thick_by_direct_absorption_percent": 0.6}, "ground_state": {"method": "r²SCAN+U", "program": "dft", "energy_above_hull_meV_per_atom": 46, "magnetic_order": "antiferromagnetic", "kind_of_order_is_decided_in_this_method": false}, "notes_on_the_results": {"notes": ["Every transition is moved up by 1.51 eV, which makes the least direct gap 3.33 eV, as in HSE06. That is also its band gap.", "The transition across r²SCAN+U's least direct gap, at the zone-boundary point k = (0.5, 0, −0.5), is forbidden or nearly so: its Kane energy 2|p|²/m is under 0.01 eV. No transition at that point up to 3.0 eV higher has a mean Kane energy of 1 eV.", "Direct absorption that is under 1 per μm, but can still matter in a thick piece, begins at the least direct gap of 3.33 eV.", "Some polarisation reaches 1 per μm at 3.36 eV, but from 3.58 to 4.04 eV none does, and only at 4.28 eV do they all. The first polarisation lies at 7° from a and the last at 9° from b, 62° apart. In between, the strongest absorption falls back to 0.01 per μm, at 3.88 eV.", "Up to 10 eV, the mean ε₂, smoothed by 0.1 eV, has a peak of 2.3 at 6.7 eV.", "A weaker band lies below the main absorption, and the onset at 1 per μm may be either's.", "The remaining notes are on the crystal's structure and ground state.", "The magnetic order is undecided, since the lowest states are too close to rank with confidence.", "The gap depends on the order: in r²SCAN+U and on the same k-points, another state, with a net moment of 4.0 μB per formula unit, has a gap that is 0.05 eV narrower.", "The ground state's band edges weren't searched for again with spin–orbit coupling, so its gap with that may be too wide."]}, "run_times": {"this_property": ["HSE06 single point with band energies, 2 runs (53 atoms, 18 k-points, bands at 6 k-points, spin-polarised): 24 min each on 32 vCPUs (AMD EPYC).", "PBEsol+U single point, 2 runs (53 atoms, 6 k-points, spin-polarised): 49 s to 5.8 min each on 4 vCPUs (AMD EPYC).", "PBEsol+U search for the lowest filling of the orbitals (53 atoms, 6 k-points, spin-polarised, light settings): 4.5 min on 4 vCPUs (AMD EPYC).", "r²SCAN+U single point with independent-particle optics, 2 runs (53 atoms, 90 k-points, spin-polarised): 11 min (1 k-point for the optics, 95 empty bands) and 76 min (160 empty bands, k·p interpolation between the k-points) on 16 vCPUs (AMD EPYC).", "Together these used 49 vCPU-hours."]}}